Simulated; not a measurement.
{"formula": "Pd12Sn3Te", "space_group": "P4/mmm", "property": "relaxed structure and formation energy", "method": {"name": "r²SCAN", "program": "dft", "known_error": "On alloys and other crystals with few anions or none in our tests, it missed measured formation enthalpies by 0.05 eV per atom and volumes by 1.5% on average. Its competing phases and elements may have used any of our builds. Put on one zero, their energies agreed within 0.13 meV per atom in nine of ten, but about one magnetic run in fifty ended in another state."}, "notes": ["A learned potential took the relaxation's first steps, and DFT finished it. No distortion of lower symmetry was looked for, except any that an order of spins or orbitals brings, so the crystal may be unstable against one.", "The values with spin–orbit coupling rest on a further run, with no atom moved. All the others leave it out.", "The hull is built from a list of measured and predicted phases of these elements, in the same method. Most of those were relaxed by a learned potential and then loosely by DFT, which in a few left the potential's cell as it was.", "In our tests the cohesive energies of 22 transition metals missed by 0.4 eV per atom on average, and a compound carries its elements' errors in proportion.", "The states at the Fermi level are averaged over about 0.1 eV.", "A label such as Pd1 counts that element's sites, in the structure's order.", "The formation energy is relative to fcc Pd (ferromagnetic in r²SCAN, unlike the real metal; the moments lower that metal by about 10 meV per Pd atom), grey Sn and trigonal Te.", "Our list of phases has no other structure of this formula, so none was compared."], "structure": {"cell": {"a": 4.02, "c": 16.051}, "sites": [["Pd", "1a", 0, 0, 0], ["Pd", "1b", 0, 0, 0.5], ["Pd", "2g", 0, 0, 0.2486], ["Pd", "4i", 0, 0.5, 0.1243], ["Pd", "4i", 0, 0.5, 0.3708], ["Sn", "1c", 0.5, 0.5, 0], ["Sn", "2h", 0.5, 0.5, 0.2473], ["Te", "1d", 0.5, 0.5, 0.5]], "relaxed_in": "r²SCAN", "before_relaxation": {"source": "a calculated one from the Alexandria database", "space_group": "P4/mmm", "cell": {"a": 4.06, "c": 16.152}, "sites": [["Pd", "1a", 0, 0, 0], ["Pd", "1b", 0, 0, 0.5], ["Pd", "2g", 0, 0, 0.2491], ["Pd", "4i", 0, 0.5, 0.1245], ["Pd", "4i", 0, 0.5, 0.3717], ["Sn", "1c", 0.5, 0.5, 0], ["Sn", "2h", 0.5, 0.5, 0.2475], ["Te", "1d", 0.5, 0.5, 0.5]]}}, "values": {"formation_energy_eV_per_atom": -0.414, "energy_above_hull_meV_per_atom": 30, "cohesive_energy_eV_per_atom": 4.24, "band_gap_eV": 0.0, "states_at_fermi_level_per_eV_per_atom": 0.31, "unenhanced_sommerfeld_coefficient_mJ_per_K2_per_mol_of_atoms": 0.74, "density_g_per_cm3": 11.27, "volume_Å3_per_atom": 16.21, "magnetic_order": "none", "formation_energy_with_spin_orbit_eV_per_atom": -0.408, "band_gap_with_spin_orbit_eV": 0.0, "states_at_fermi_level_with_spin_orbit_per_eV_per_atom": 0.32, "dimensions_of_bonding": 3, "is_polar": false, "nearest_neighbours_Å": {"Pd–Pd": 2.81, "Pd–Sn": 2.82, "Pd–Te": 2.84}, "neighbours": {"Pd1, Pd3 and Pd4": "8 Pd at 2.81 to 2.84 Å and 4 Sn at 2.82 to 2.84 Å [cuboctahedron]", "Pd2": "4 Te at 2.84 Å and 8 Pd at 2.89 Å", "Pd5": "8 Pd (2 at 2.81, 4 at 2.84 and 2 at 2.89 Å), 2 Sn at 2.82 Å and 2 Te at 2.89 Å", "Sn1 and Sn2": "12 Pd at 2.82 to 2.84 Å [cuboctahedron]", "Te": "12 Pd (4 at 2.84 and 8 at 2.89 Å) [TePd₁₂ cuboctahedron]"}, "shortest_distances_of_other_pairs_Å": {"Sn–Sn": 3.97}, "lowest_mixture_of_other_formulas": [{"formula": "Pd3Sn", "space_group": "Pm-3m", "share_of_atoms": 0.75, "formation_energy_eV_per_atom": -0.5, "structure_is_from": "the Materials Project"}, {"formula": "Pd5Te", "space_group": "C2/m", "share_of_atoms": 0.161, "formation_energy_eV_per_atom": -0.208, "structure_is_by_analogy": true}, {"formula": "Pd3Te2", "space_group": "R32", "share_of_atoms": 0.089, "formation_energy_eV_per_atom": -0.398, "structure_is_from": "OQMD"}], "energy_above_that_mixture_meV_per_atom": 30}, "notes_on_the_results": {"notes": ["Through its 4 Te, Pd2 shares edges with 12 Pd, and corners with 20 Pd (Pd–Te–Pd 119 to 180°). Through its 2 Te, Pd5 shares edges with 3 Pd, and corners with 16 Pd (Pd–Te–Pd 59 to 180°). That count leaves out Sn.", "The relaxed crystal is itself among the listed phases, one from Alexandria.", "No lower state came from starting with parallel spins."]}, "run_times": {"relaxation_and_ground_state": ["The learned potential PET-MAD, first guess at the structure, which DFT may not use (16 atoms): 21 s on 4 vCPUs (AMD EPYC).", "r²SCAN single point, 4 runs (16 atoms): from 22 s (32 k-points, spin-polarised) to 49 s (144 k-points, spin-polarised, light settings) on 4 vCPUs (Intel Xeon), summing to 2.1 min.", "r²SCAN single point (16 atoms, 864 k-points): 44 s on 16 vCPUs (Intel Xeon).", "r²SCAN relaxation (16 atoms, 243 k-points, 5 steps): 20 s on 16 vCPUs (Intel Xeon).", "r²SCAN single point with band energies (16 atoms, 196 k-points, bands at 103 k-points): 43 s on 16 vCPUs (Intel Xeon).", "r²SCAN single point with density of states (16 atoms, 98 k-points, 784-point k-mesh for the density of states): 29 s on 16 vCPUs (Intel Xeon).", "r²SCAN+SOC single point with density of states (16 atoms, 98 k-points, 784-point k-mesh for the density of states): 76 s on 16 vCPUs (Intel Xeon).", "Together these used 66 vCPU-minutes."]}}